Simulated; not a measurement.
{"series": "Sharp joins with Ni3Si(111)", "what_changes": "the other conductor, and with it the match of the lattices", "about": "These values are gathered from the members' own records, and the series may have further members that aren't given here. A pair of members is compared in the methods that have both. The methods disagree on it if two put it in opposite orders, each by more than any stated margin, and it's otherwise too close to tell if one is within that margin. Signs are counted likewise. A percentage is null where the mean size is within the margin. Agreement between methods doesn't show that they're right.", "quantities": [{"quantity": "the specific resistance at 300 K, in fΩ m²", "methods_and_checks": ["Landauer transmission at zero bias between perfect leads, by plane-wave DFT, with every method on one structure. The value is 1/G − (1/G₁ + 1/G₂)/2, where G₁ and G₂ are the ballistic conductances of the two leads alone. This method missed its lab check. On sharp joins of 27 pairs of elemental metals, the main method differed from the resistances measured in cold, mostly sputtered multilayers by a factor of 1.8 on average, with 16 too high, and several off by over threefold. A magnet counted by a quarter of the sum of its two spins' resistances. Without the 4 pairs that mix most in those samples the mean factor was 1.6. Where two pairs' measurements differ by over 75%, it ordered them rightly 83% of the time. Through a layer of h-BN it was many orders of magnitude under the one measurement, whose transferred sheet may not have been in clean contact. We found no usable measurement for a conducting liner, a residue or a compound's join."], "members": [{"member": "Cu(111)", "note": "4:1 cells of Cu:Ni3Si, with their closest rows 0° apart and strains of up to 1.6%. Other forms, in r²SCAN: 9.67 (0.01 J/m² higher).", "r²SCAN": 7.41, "PBEsol": 7.99, "LAK": 6.62}, {"member": "Mo(110)", "note": "12:4 cells of Mo:Ni3Si, with their closest rows 7° apart and strains of up to 2.5%.", "r²SCAN": 5.16, "PBEsol": 5.49, "LAK": 4.74}, {"member": "Ru(0001)", "note": "13:4 cells of Ru:Ni3Si, with their closest rows 14° apart and strains of up to 0.2%.", "r²SCAN": 3.51, "PBEsol": 3.96, "LAK": 3.02}], "agreement": {"margin": 0.02, "all methods": {"on_each_member's_sign": {"agree": 3, "disagree": 0}, "on_each_pair's_order": {"agree": 3, "disagree": 0}}, "PBEsol against r²SCAN": {"on_each_member's_sign": {"agree": 3, "disagree": 0}, "on_each_pair's_order": {"agree": 3, "disagree": 0}, "mean_difference": 0.453, "mean_absolute_difference_as_percent_of_the_mean_size": 8.5, "mean_absolute_difference_in_changes_between_members_as_percent_of_their_mean_size": 6.4}, "LAK against r²SCAN": {"on_each_member's_sign": {"agree": 3, "disagree": 0}, "on_each_pair's_order": {"agree": 3, "disagree": 0}, "mean_difference": -0.567, "mean_absolute_difference_as_percent_of_the_mean_size": 10.6, "mean_absolute_difference_in_changes_between_members_as_percent_of_their_mean_size": 9.5}}}, {"quantity": "the work of adhesion (the least, where several interfaces were parted), in J/m²", "methods_and_checks": ["Plane-wave DFT, at 0 K, with the other methods as single points. Works of adhesion missed our lab check, on 12 similar pairs, nearly all with Cu. Clean cells at 0 K differed from the measurements, most of which were made hot, by 99% of their size on average (10 too high)."], "members": [{"member": "Cu(111)", "note": "4:1 cells of Cu:Ni3Si, with their closest rows 0° apart and strains of up to 1.6%.", "r²SCAN": 3.37, "PBEsol": 3.6, "RPBE": 2.54}, {"member": "Mo(110)", "note": "12:4 cells of Mo:Ni3Si, with their closest rows 7° apart and strains of up to 2.5%.", "r²SCAN": 4.31, "PBEsol": 4.6, "RPBE": 3.62}, {"member": "Ru(0001)", "note": "13:4 cells of Ru:Ni3Si, with their closest rows 14° apart and strains of up to 0.2%.", "r²SCAN": 3.95, "PBEsol": 4.28, "RPBE": 3.23}], "agreement": {"margin": 0.05, "all methods": {"on_each_member's_sign": {"agree": 3, "disagree": 0}, "on_each_pair's_order": {"agree": 3, "disagree": 0}}, "PBEsol against r²SCAN": {"on_each_member's_sign": {"agree": 3, "disagree": 0}, "on_each_pair's_order": {"agree": 3, "disagree": 0}, "mean_difference": 0.283, "mean_absolute_difference_as_percent_of_the_mean_size": 7.3, "mean_absolute_difference_in_changes_between_members_as_percent_of_their_mean_size": 10.6}, "RPBE against r²SCAN": {"on_each_member's_sign": {"agree": 3, "disagree": 0}, "on_each_pair's_order": {"agree": 3, "disagree": 0}, "mean_difference": -0.747, "mean_absolute_difference_as_percent_of_the_mean_size": 19.3, "mean_absolute_difference_in_changes_between_members_as_percent_of_their_mean_size": 14.9}}}]}